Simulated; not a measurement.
{"formula": "Li2TlInF6", "space_group": "R-3", "property": "relaxed structure and formation energy", "method": {"name": "r²SCAN", "program": "our DFT code", "known_error": "On oxides and halides in our tests, it missed measured formation enthalpies by 0.07 eV per atom and volumes by 1% on average. Its competing phases and elements may have used any of our builds. Put on one zero, their energies agreed within 0.13 meV per atom in nine of ten, but about one magnetic run in fifty ended in another state."}, "notes": ["DFT took every step of the relaxation. No distortion of lower symmetry was looked for, except any that an order of spins or orbitals brings, so the crystal may be unstable against one.", "The values with spin–orbit coupling rest on a further run, with no atom moved. All the others leave it out. In our tests on six compounds, our DFT code and VASP differed by 0.01 eV per atom on average in the coupling's effect on the formation energy.", "The hull is built from a list of measured and predicted phases of these elements, in the same method. Most of those were relaxed by a learned potential and then loosely by DFT, which in a few left the potential's cell as it was.", "Without spin–orbit coupling, which lowers free atoms of Tl, Pb, Bi and Po, the cohesive energy is too high.", "The formation energy is relative to bcc Li, hcp Tl, tetragonal In and F₂ molecules.", "Our list of phases has no other structure of this formula, so none was compared.", "Without spin–orbit coupling, the gap in r²SCAN of a halide of Tl or Pb is typically about 10% too narrow.", "With spin–orbit coupling a gap in r²SCAN is usually too narrow, so it needn't be nearer the real one than the gap without."], "caution": "Some of these results are doubtful; see the notes after them.", "structure": {"cell": {"a": 5.757, "c": 15.638}, "sites": [["Li", "6c", 0, 0, 0.2689], ["Tl", "3a", 0, 0, 0], ["In", "3b", 0, 0, 0.5], ["F", "18f", 0.0112, 0.4256, 0.0874]], "relaxed_in": "r²SCAN", "before_relaxation": {"source": "a calculated one from the Alexandria database", "space_group": "R-3", "cell": {"a": 5.85, "c": 16.438}, "sites": [["Li", "6c", 0, 0, 0.2444], ["Tl", "3a", 0, 0, 0], ["In", "3b", 0, 0, 0.5], ["F", "18f", 0.0108, 0.4068, 0.0932]]}}, "values": {"formation_energy_eV_per_atom": -2.741, "energy_above_hull_meV_per_atom": 60, "cohesive_energy_eV_per_atom": 4.03, "band_gap_eV": 4.95, "gap_is_direct": false, "least_direct_gap_eV": 5.27, "density_g_per_cm3": 4.96, "volume_Å3_per_atom": 14.96, "magnetic_order": "none", "formation_energy_with_spin_orbit_eV_per_atom": -2.72, "band_gap_with_spin_orbit_eV": 4.8, "least_direct_gap_with_spin_orbit_eV": 5.13, "dimensions_of_bonding": 3, "is_polar": false, "nearest_neighbours_Å": {"Li–F": 1.81, "In–F": 2.08, "Tl–F": 2.78}, "neighbours": {"Li": "3 F at 1.81 Å [LiF₃, with angles of 116°]", "Tl": "6 F at 2.78 Å [TlF₆ octahedron, angles 82 to 98°]", "In": "6 F at 2.08 Å [InF₆ octahedron]", "F": "1 Li at 1.81 Å, 1 In at 2.08 Å and 1 Tl at 2.78 Å"}, "shortest_distances_of_other_pairs_Å": {"Li–Tl": 3.47, "Li–In": 3.61, "Li–Li": 3.89}, "lowest_mixture_of_other_formulas": [{"formula": "TlInF4", "space_group": "C2/c", "share_of_atoms": 0.6, "formation_energy_eV_per_atom": -2.555, "structure_is_by_analogy": true}, {"formula": "LiF", "space_group": "Fm-3m", "share_of_atoms": 0.4, "formation_energy_eV_per_atom": -3.171, "structure_is_from": "the Materials Project"}], "energy_above_that_mixture_meV_per_atom": 60, "lower_form_from_a_second_start": {"space_group": "R-3", "cell": {"a": 5.315, "c": 19.311}, "sites": [["Li", "6c", 0, 0, 0.1764], ["Tl", "3a", 0, 0, 0], ["In", "3b", 0, 0, 0.5], ["F", "18f", -0.0033, 0.328, 0.1121]]}}, "notes_on_the_results": {"notes": ["Through its 3 F, Li shares corners with 3 Tl and 3 In. Through its 6 F, Tl shares corners with 6 Li and 6 In. Through its 6 F, In shares corners with 6 Li and 6 Tl.", "Started from a learned potential's guess instead, DFT relaxes the crystal into another form, with space group R-3 and 15.75 Å³ per atom, which is 19 meV per atom lower, and which the energy above the hull doesn't count.", "Neighbours in that form: Li has 6 F (3 at 1.97 and 3 at 2.15 Å) [LiF₆ octahedron, angles 83 to 102°]. Tl has 6 F at 2.78 Å. In has 6 F at 2.08 Å [InF₆ octahedron, angles 83 to 97°]. F has 2 Li at 1.97 and 2.15 Å, 1 In at 2.08 Å and 1 Tl at 2.78 Å. The shortest Li–In distance is 3.07 Å, Li–Li 3.09 Å and Li–Tl 3.41 Å.", "The other values and the later notes are of the crystal, and not of that form.", "No moments survive from a start with parallel spins.", "The band gap is indirect, from the zone-boundary point k = (0, 0.5, 1) to the zone-boundary point k = (0, 0, 1.5). The least direct gap lies at the zone-boundary point k = (0, 0, 1.5). Here k is in the reciprocal axes of the conventional cell."]}, "run_times": {"relaxation_and_ground_state": ["The learned potential PET-MAD, first guess at the structure, which DFT may not use (10 atoms): 15 s on 4 vCPUs (AMD EPYC).", "Our DFT code, r²SCAN single point, 3 runs (10 atoms): from 7 s (50 k-points) to 11 s (4×4×4 k-mesh, spin-polarised) on 4 vCPUs (Intel Xeon), summing to 28 s.", "Our DFT code, r²SCAN relaxation, 4 runs (10 atoms): from 9 s (50 k-points, 5 steps) to 18 s (50 k-points, 10 steps) on 4 vCPUs (Intel Xeon), summing to 48 s.", "Our DFT code, r²SCAN relaxation, 2 runs (10 atoms, 2 steps): 7 s (320 k-points) and 8 s (245 k-points) on 16 vCPUs (Intel Xeon).", "Our DFT code, r²SCAN single point with band energies, 2 runs (10 atoms, 4×4×4 k-mesh): 11 s (bands at 33 k-points) and 15 s (bands at 81 k-points) on 4 vCPUs (Intel Xeon).", "Our DFT code, r²SCAN+SOC single point with band energies (10 atoms, 50 k-points, bands at 9 k-points): 16 s on 4 vCPUs (Intel Xeon).", "Our DFT code, r²SCAN+SOC single point with band energies (10 atoms, 50 k-points, with a search for the band edges over many further k-points): 7 s on 16 vCPUs (Intel Xeon).", "Together these used 15 vCPU-minutes."]}}